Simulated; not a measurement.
{"formula": "MgZnSe2", "space_group": "Pmc2_1", "property": "point defect", "of": {"defect": "Li on Mg's site"}, "method": {"name": "r²SCAN+rVV10 supercell at one k-point, searched from several starting structures in PBEsol, corrected for its size, and set against HSE06's band edges", "program": "VASP 6.6.1, with our DFT code for the band edges and the permittivity, and pydefect 0.10.1 for the correction", "known_error": "Twenty-four acceptors' levels were 0.26 eV from measured ones on average, and mostly too deep, and localised holes were up to 0.8 eV too deep; formation energies were 0.5 eV off for Schottky and Frenkel pairs, nearly all in halides, and a like calculation of neutral oxygen vacancies was 0.8 eV off."}, "notes": ["Charges from +1 to −1 were calculated, in a supercell of 48 atoms whose images lie 9.8 Å apart. There, at one mean-value k-point, away from Γ, VASP relaxed eight defect structures with PBEsol, and then, with r²SCAN+rVV10, the best at each charge that the defect held. A relaxation stops, often at its first step in the second functional, once it is predicted to gain under 4 meV more in the first or 8 meV in the second, and that gain is counted. One that runs out of steps may have up to 50 meV left. The size correction (after Kumagai and Oba) uses a static permittivity of 7.6 to 8.1 by axis.", "The remaining notes are on the crystal's structure and ground state.", "The gap in r²SCAN+rVV10 is typically 20 to 30% too narrow, by our tests."], "caution": "Some of these results are doubtful; see the notes after them.", "values": {"host_band_gap_eV": 3.0, "stable_charges": [0, -1], "further_charges_may_be_stable": true, "transition_levels": [{"charges": "0/-1", "above_valence_band_eV": 0.59, "below_conduction_band_eV": 2.41, "kind": "hole localised at the defect"}], "formation_energy_with_fermi_level_at_valence_band_top_eV": {"0": 0.98, "-1": 1.58}, "formation_energy_with_fermi_level_in_mid_gap_eV": 0.08, "growth_for_these_energies": {"favours_the_defect": "most", "chemical_potentials_from_elements_at_0_K_eV": {"Li": -2.1, "Mg": -2.88}, "in_equilibrium_with": ["the phases into which the crystal would decompose, in its place", "solid MgSe from the Materials Project", "solid Li₂Se from the Materials Project", "solid MgSe₂ from the Materials Project"]}, "unpaired_electrons": {"0": 1, "-1": 0}, "capture_of_a_carrier": {"charge_before": 0, "captures": "electron", "zero_phonon_line_eV": 2.4, "relaxation_energy_eV": 0.38, "mean_phonon_energy_meV": 29, "huang_rhys_factor": 12.9, "classical_barrier_to_nonradiative_capture_eV": 2.71, "emission_peak_if_radiative_eV": 2.03, "emission_width_at_300_K_eV": 0.35}}, "structure": {"cell": {"a": 4.081, "b": 7.11, "c": 6.685}, "sites": [["Mg", "2a", 0, 0.1706, 0], ["Zn", "2b", 0.5, 0.3363, 0.4994], ["Se", "2a", 0, 0.1738, 0.3841], ["Se", "2b", 0.5, 0.3436, 0.8662]], "relaxed_in": "r²SCAN+rVV10", "starting_structure": "a calculated one from the Alexandria database"}, "ground_state": {"method": "r²SCAN+rVV10", "program": "our DFT code", "energy_above_hull_meV_per_atom": 27, "magnetic_order": "none"}, "notes_on_the_results": {"notes": ["Aligned by the mean electrostatic potential, HSE06's valence-band top lies 0.33 eV below r²SCAN+rVV10's, and its conduction-band bottom 0.18 eV above r²SCAN+rVV10's, whose gap is 2.49 eV with the supercell's settings. Unless it is said below, a deep level stays put while those edges move, so its depth changes by that edge's shift.", "At the level (0/−1) the hole is localised on a single Se (one with 1 Li, 1 Mg and 2 Zn neighbours). Its energy is taken from the orbital that it empties, in the distorted cell with that orbital filled, since r²SCAN would spread it out, and moves with the valence-band top from r²SCAN to HSE06. It isn't known whether the defect can turn positive, since no starting structure put a second hole into the first one's distortion.", "At a charge of −1, it has 4 Se at 2.48 to 2.51 Å, where Mg had 4 Se at 2.56 Å. At a charge of 0 the defect has the localised hole. 53% of its orbital is on one Se, with 20% in all on three more Se nearby. The first Se's 2 bonds to Zn, of 2.42 Å, lengthen by 0.05 Å, its bond to Li, of 2.48 Å, lengthens by 0.38 Å, and its bond to Mg, of 2.51 Å, lengthens by 0.09 Å. The Se moves 0.26 Å relative to those neighbours.", "These energies put the crystal 27 meV per atom above its competing phases of other formulas, which is within the functional's error, so it is taken as level with them, which narrows the chemical potentials' range or fixes them.", "At a charge of 0 the defect can capture an electron from the conduction-band bottom, which frees 2.40 eV. The atoms then move, by 2.8 amu^½ Å in mass-weighted distance, and give 0.38 eV to phonons, so the emission peaks at 2.03 eV. Of that relaxation, 0.09 eV is the correction for the cell's size, mostly for the ions' polarisation beyond it. The motion and its forces are only those within the cell. By the forces that set off that motion, the phonons' mean energy is 29 meV, and so the Huang–Rhys factor is 13. That makes the band 0.25 eV wide at half its height in the cold, and 0.35 eV at 300 K. The two states' parabolas cross 2.7 eV up, which is the classical barrier to capture without light. Any error in HSE06's gap passes into these energies. Stiff modes rule the phonons' mean energy, so the Huang–Rhys factor is a lower bound. In our tests in GaN, this method's emission peaks were 0.15 to 0.9 eV too low.", "These further numbers aren't settled. A state at a charge of +1 isn't counted, since this method can't put a further, loosely held hole on the same footing as the trapped first one. If it is counted, then by r²SCAN+rVV10's own states, at +1, 0 and −1, without the trapped one, (+1/0) lies 0.03 eV above the valence-band top. A carrier in a wide orbital is counted from its band edge there, and moves with it from r²SCAN to HSE06. The energy of so spread a hole depends on the cell. At its one k-point, the perfect crystal's highest filled level lies 0.14 eV below the valence-band top.", "With the Fermi level less than 1.42 eV below the conduction-band bottom its energy is below zero, so it would form until it had pushed the Fermi level back.", "Only the nearest neighbours are listed, so longer bonds may be left out. HSE06 often makes so wide a gap too narrow, by a few tenths of an eV or, in the widest, by over 2 eV, so levels may lie further from one edge or both than is given, and one just inside the true gap may be missed. The edges' error also passes into the formation energies of charged states, and of those with a shallow or localised carrier.", "Another form of this crystal is 3 meV per atom lower, so this one may be unstable to a distortion that this supercell can't hold."]}, "run_times": {"this_property": ["Our DFT code, r²SCAN single point, 2 runs (8 atoms): 7 s (54 k-points) and 10 s (192 k-points) on 4 vCPUs (AMD EPYC).", "Our DFT code, r²SCAN single point with band energies, 2 runs (8 atoms, 54 k-points): 8 s (bands at 4 k-points) and 16 s (bands at 78 k-points) on 4 vCPUs (AMD EPYC).", "Our DFT code, HSE06 single point (8 atoms, 54 k-points): 43 s on 16 vCPUs (Intel Xeon).", "Our DFT code, r²SCAN single point with band energies (8 atoms, 108 k-points, bands at 4 k-points): 7 s on 4 vCPUs (AMD EPYC).", "Our DFT code, r²SCAN DFPT Γ-point phonons, permittivity and Born charges with their ground state (8 atoms, 90 k-points, further k-points of its own for the field's response): 95 s on 16 vCPUs (Intel Xeon).", "pydefect, finite-size charge corrections, 14 runs: 2 to 4 s each on 4 vCPUs (AMD EPYC), summing to 37 s.", "Its runs, timed or not, include those on the perfect crystal, and any on an element, but not those behind its hull of competing phases."]}}